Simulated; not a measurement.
{"formula": "BaCuTeF", "space_group": "P4/nmm", "property": "relaxed structure and ground state", "method": {"name": "B3LYP", "program": "dft", "in_general": "The crystal is relaxed with density functional theory in a plane-wave PAW code, using B3LYP, a hybrid functional that was fitted to molecules, with a fifth of exact exchange, with spin. DFT starts from a learned potential's guess (PET-MAD or PET-OMat) where that lies near the starting structure, and from the starting structure too where the guess goes far. A few collinear magnetic orders are tried wherever a moment survives, and the relaxation keeps the starting symmetry unless such an order lowers it. All this is at 0 K, for perfectly ordered crystals, without zero-point energy, spin–orbit coupling, a Hubbard U or long-range dispersion forces. Here r²SCAN relaxes each crystal first and searches its magnetic orders. B3LYP then relaxes it again on a coarser k-mesh, and its energy is corrected to the usual mesh by the change that r²SCAN shows between the two. In HSE06, where we tested it, that leaves an error of about 2 meV per atom in an insulator, and up to 20 in a metal. Where both functionals give a crystal no moments and a gap of over 0.15 eV, and r²SCAN shows that the coarser mesh displaces its structure, that is corrected in the same way.", "caveats": ["Spin–orbit coupling, which is left out, may narrow this gap. In our tests on 257 tellurides, pooled over methods from PBE and r²SCAN to hybrids and G₀W₀, it took 0.2 eV off the gap in the median, and up to 0.6."]}, "structure": {"origin_choice": 2, "cell": {"a": 4.498, "c": 9.714}, "sites": [["Ba", "2c", 0.25, 0.25, 0.3471], ["Cu", "2a", 0.75, 0.25, 0], ["Te", "2c", 0.25, 0.25, 0.8384], ["F", "2b", 0.75, 0.25, 0.5]], "relaxed_in": "B3LYP", "starting_structure": "a calculated one from the Materials Project", "before_relaxation": {"space_group": "P4/nmm", "origin_choice": 2, "cell": {"a": 4.449, "c": 9.527}, "sites": [["Ba", "2c", 0.25, 0.25, 0.3412], ["Cu", "2a", 0.75, 0.25, 0], ["Te", "2c", 0.25, 0.25, 0.8409], ["F", "2b", 0.75, 0.25, 0.5]]}}, "values": {"volume_Å3_per_atom": 24.57, "density_g_per_cm3": 5.87, "formation_energy_eV_per_atom": -2.194, "band_gap_eV": 2.53, "least_direct_gap_eV": 2.53, "magnetic_order": "none"}, "notes_on_the_results": {"notes": ["Relaxed BaCuTeF: space group P4/nmm, 8 atoms in the primitive cell, 24.57 Å³ per atom, 5.87 g/cm³", "Neighbours: Ba has 4 F at 2.70 Å and 4 Te at 3.66 Å [BaF₄Te₄ square antiprism]. Cu has 4 Te at 2.74 Å and 4 Cu at 3.18 Å [CuTe₄ tetrahedron]. Te has 4 Cu at 2.74 Å and 4 Ba at 3.66 Å. F has 4 Ba at 2.70 Å.", "Formation energy: −2.194 eV per atom, from bcc Ba (space group Im-3m), fcc Cu (space group Fm-3m), trigonal Te (space group P3_121) and F₂ molecules.", "Magnetism: no moments.", "r²SCAN had relaxed the crystal to 23.01 Å³ per atom.", "Band gap (B3LYP): 2.53 eV, direct, at Γ. Spin–orbit coupling, which is left out, may narrow this gap. In our tests on 257 tellurides, pooled over methods from PBE and r²SCAN to hybrids and G₀W₀, it took 0.2 eV off the gap in the median, and up to 0.6. On this structure r²SCAN's gap is 1.41 eV, and direct."]}, "run_times": {"this_calculation": ["r²SCAN single point, 4 runs (8 atoms): from 6 s (36 k-points) to 12 s (196 k-points) on 4 vCPUs (AMD EPYC), summing to 36 s.", "r²SCAN relaxation (8 atoms, 75 k-points, 5 steps): 10 s on 4 vCPUs (AMD EPYC).", "B3LYP relaxation (8 atoms, 36 k-points, 6 steps): 60 s on 16 vCPUs (Intel Xeon).", "r²SCAN single point with band energies, 2 runs (8 atoms, 75 k-points): 5 s (bands at 3 k-points) and 11 s (bands at 58 k-points) on 4 vCPUs (AMD EPYC).", "B3LYP single point (8 atoms, 72 k-points): 15 s on 16 vCPUs (Intel Xeon).", "Together these used 24 vCPU-minutes."]}}